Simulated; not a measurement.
{"material": "amorphous Sc₀.₇Ga₀.₃O₁.₅ on GaN", "family": "amorphous insulators on GaN and silicon carbide", "design": {"channel": "GaN", "host": "Sc", "guest": "Ga", "share": 0.3, "nitrogen": 0}, "what": "one cell of amorphous Sc₀.₇Ga₀.₃O₁.₅", "formula": "Ga13Sc31O66", "method": "Quenched from the melt with the learned potential PET-MAD, which also gave the vibrations, and relaxed with its cell in r²SCAN (our DFT code). The gap with vibrations is from one snapshot, so its difference from the gap at rest is noisy. A gap is at Γ. It passes over one filled level for every 20 anions, and up to as many empty ones that are spread over fewer than ten atoms. Our DFT code is version 0.2.0, and VASP is version 6.6.1, in our patched build r10. PET-MAD gives forces in two ways, as the gradient of its energy and by a quicker direct prediction, which needn't agree with it. This cell was quenched with the gradient, and the glasses in the method's own check against measurements with the direct forces. The optical permittivity is from r²SCAN in VASP.", "check_against_measurements": {"summary": "Barriers for holes were compared with 18 photoemission values from three groups, mostly of simple oxides on GaN. A change of insulator within one group's values was 0.63 eV off, against 1.03 eV for predicting no change, but among the metal oxides alone it was hardly better than predicting no change. Barriers for electrons failed the same check (1.6 eV off, no better than no change), and oxynitrides, the interface's own dipole and the other properties are unchecked.", "properties": {"barrier for holes": {"bar": "missed, with an error in a change of 0.63 eV, where 0.5 was allowed and predicting no change gives 1.03", "least_change_taken_as_resolved": "0.65 eV"}}, "failed": {"barrier for electrons": "an error in a change of 1.63 eV, against a bar of 0.50 and 1.60 for predicting no change"}}, "known_limit": "Against 12 measured cases on GaN and SiC, ten of this method's conduction edges were within about 0.8 eV, as often high as low. MgO's was about 3 eV too low, and that of an oxide of Al and Ti 1.5 eV too high. So a change in the barrier for electrons between insulators was no better than predicting none.", "caveats": ["By our own rule, a cell is partly crystallised if its cations' strongest Bragg peak is over half a perfect crystal's. Glassy ones have 0.15 to 0.4 of it, and some lie between.", "The hybrid's gaps of these glasses can miss those of real films by about 2 eV either way. Silica's is 9.9 eV against a measured 8.9 (Afanas'ev and Stesmans, 2000), and MgO's barriers on GaN are 2.3 eV for holes and 0.1 for electrons, against a measured 1.2 and 2.8 (Supardan and colleagues, 2019)."], "quench_ps": 14.7, "partly_crystallised": false, "density_g_cm3": 3.985, "optical_permittivity_zz": 3.833, "gap_ev": {"r2scan": 4.088, "hse06": 5.167, "dielectric_dependent_pbe0": 6.017, "dielectric_dependent_pbe0_with_vibrations": 5.808}, "cations": {"Ga": {"anions_around": 4.308, "median_bond_angstrom": 1.862}, "Sc": {"anions_around": 5.806, "median_bond_angstrom": 2.115}}, "largest_force_left_ev_angstrom": 0.051, "structure_from_learned_potential": {"lattice_angstrom": [[11.208, 0.0, 0.0], [0.0, 11.208, 0.0], [0.0, 0.0, 11.208]], "sites_fractional": [["O", 0.6165, 0.6916, 0.068], ["Ga", 0.2349, 0.9204, 0.2845], ["O", 0.4413, 0.4377, 0.3424], ["O", 0.6386, 0.2689, 0.4338], ["Ga", 0.4877, 0.7738, 0.9991], ["O", 0.1435, 0.3772, 0.2689], ["Ga", 0.4995, 0.2844, 0.3435], ["O", 0.6461, 0.0602, 0.805], ["O", 0.5223, 0.8573, 0.8581], ["Sc", 0.268, 0.3869, 0.4074], ["O", 0.6441, 0.3507, 0.9748], ["Sc", 0.6845, 0.94, 0.9299], ["O", 0.3001, 0.9715, 0.666], ["Sc", 0.4192, 0.2812, 0.7119], ["O", 0.8133, 0.6597, 0.2597], ["O", 0.0102, 0.3214, 0.7382], ["O", 0.8025, 0.203, 0.6665], ["Sc", 0.7005, 0.2281, 0.8191], ["Ga", 0.0017, 0.2533, 0.8841], ["O", 0.004, 0.6217, 0.3845], ["O", 0.9026, 0.1824, 0.4492], ["Ga", 0.2922, 0.8275, 0.5918], ["Ga", 0.8048, 0.366, 0.031], ["O", 0.3123, 0.0021, 0.9043], ["Sc", 0.9842, 0.7338, 0.2253], ["O", 0.0927, 0.1183, 0.9119], ["O", 0.4574, 0.6407, 0.9021], ["O", 0.8462, 0.2397, 0.9313], ["Ga", 0.5149, 0.5613, 0.4178], ["Sc", 0.17, 0.3507, 0.6714], ["O", 0.2691, 0.5698, 0.4573], ["O", 0.6382, 0.5713, 0.7822], ["Sc", 0.644, 0.4665, 0.6261], ["O", 0.1232, 0.8548, 0.8338], ["O", 0.0602, 0.089, 0.5981], ["Sc", 0.8246, 0.6244, 0.4527], ["O", 0.8313, 0.5105, 0.9542], ["Sc", 0.9328, 0.8475, 0.8831], ["O", 0.3904, 0.9929, 0.26], ["Sc", 0.4788, 0.2838, 0.0366], ["O", 0.8504, 0.9666, 0.997], ["Sc", 0.5829, 0.0426, 0.2309], ["Sc", 0.5626, 0.8409, 0.4403], ["O", 0.3816, 0.8579, 0.4621], ["O", 0.8147, 0.4562, 0.6655], ["O", 0.3537, 0.8163, 0.0721], ["O", 0.9818, 0.661, 0.8427], ["Sc", 0.3646, 0.001, 0.0833], ["Sc", 0.1409, 0.0182, 0.7422], ["O", 0.6714, 0.5309, 0.4614], ["O", 0.6586, 0.8806, 0.2625], ["O", 0.022, 0.576, 0.1443], ["O", 0.3012, 0.203, 0.0652], ["Sc", 0.7719, 0.8413, 0.6396], ["Sc", 0.6387, 0.1381, 0.5603], ["O", 0.1095, 0.3162, 0.5044], ["O", 0.199, 0.0235, 0.4068], ["O", 0.138, 0.7703, 0.5722], ["O", 0.4692, 0.1209, 0.6245], ["O", 0.5859, 0.8262, 0.6236], ["O", 0.1642, 0.773, 0.2958], ["O", 0.7517, 0.0996, 0.2645], ["Sc", 0.1879, 0.8146, 0.9986], ["Sc", 0.3755, 0.0516, 0.4631], ["O", 0.2459, 0.2018, 0.7502], ["O", 0.853, 0.3597, 0.185], ["Sc", 0.9817, 0.4647, 0.2796], ["Sc", 0.7984, 0.9527, 0.3612], ["Sc", 0.515, 0.7075, 0.734], ["O", 0.1806, 0.9611, 0.1255], ["O", 0.0178, 0.8095, 0.0551], ["O", 0.5506, 0.9921, 0.0561], ["O", 0.4856, 0.575, 0.5875], ["O", 0.4519, 0.1962, 0.8752], ["O", 0.9419, 0.9087, 0.2695], ["Ga", 0.8993, 0.0736, 0.6244], ["Sc", 0.1305, 0.6879, 0.7432], ["Sc", 0.7941, 0.2616, 0.3296], ["Sc", 0.4535, 0.0158, 0.7834], ["O", 0.9206, 0.9481, 0.7316], ["O", 0.5605, 0.0289, 0.4257], ["O", 0.3426, 0.4404, 0.7858], ["Sc", 0.1401, 0.2642, 0.1359], ["O", 0.8784, 0.4167, 0.4186], ["O", 0.0418, 0.1475, 0.2194], ["O", 0.5357, 0.694, 0.3282], ["O", 0.8553, 0.6855, 0.6242], ["O", 0.1549, 0.5296, 0.6728], ["Sc", 0.9145, 0.3338, 0.5777], ["Ga", 0.6662, 0.7192, 0.2253], ["Ga", 0.1506, 0.6799, 0.4327], ["Sc", 0.0236, 0.5416, 0.9784], ["O", 0.7507, 0.7958, 0.455], ["O", 0.3545, 0.2199, 0.3906], ["O", 0.5957, 0.3093, 0.6931], ["O", 0.0686, 0.361, 0.9951], ["O", 0.3289, 0.7055, 0.7013], ["O", 0.7657, 0.792, 0.8315], ["Ga", 0.3329, 0.5315, 0.9203], ["Ga", 0.3217, 0.5422, 0.6235], ["O", 0.4356, 0.4533, 0.0264], ["O", 0.3347, 0.3732, 0.5773], ["Ga", 0.2645, 0.1616, 0.9086], ["Sc", 0.0782, 0.1546, 0.4189], ["Sc", 0.989, 0.9958, 0.123], ["Sc", 0.8237, 0.6014, 0.7793], ["O", 0.1964, 0.6228, 0.9354], ["Sc", 0.6008, 0.5347, 0.9598], ["O", 0.7729, 0.0038, 0.5422], ["O", 0.536, 0.2234, 0.195]]}, "structure_after_r2scan": {"lattice_angstrom": [[11.275, 0.038, -0.162], [0.038, 11.353, -0.111], [-0.162, -0.111, 10.928]], "sites_fractional": [["O", 0.6066, 0.6864, 0.0549], ["Ga", 0.2451, 0.9172, 0.2884], ["O", 0.4378, 0.4362, 0.3438], ["O", 0.6474, 0.2718, 0.4451], ["Ga", 0.4707, 0.7559, 0.9848], ["O", 0.1489, 0.369, 0.2681], ["Ga", 0.5073, 0.2904, 0.3529], ["O", 0.6486, 0.0507, 0.8038], ["O", 0.5176, 0.8491, 0.8578], ["Sc", 0.2678, 0.3814, 0.4121], ["O", 0.6485, 0.3523, 0.9766], ["Sc", 0.6805, 0.9347, 0.9356], ["O", 0.3111, 0.9693, 0.6594], ["Sc", 0.4255, 0.2679, 0.6984], ["O", 0.8038, 0.6608, 0.2512], ["O", 0.0148, 0.341, 0.7451], ["O", 0.8067, 0.1979, 0.6768], ["Sc", 0.6943, 0.2219, 0.8271], ["Ga", 0.0007, 0.2608, 0.8855], ["O", 0.9981, 0.6245, 0.3821], ["O", 0.9053, 0.1897, 0.4559], ["Ga", 0.2897, 0.8325, 0.5771], ["Ga", 0.8109, 0.3699, 0.0293], ["O", 0.3151, 0.0315, 0.8908], ["Sc", 0.9698, 0.7303, 0.2235], ["O", 0.1113, 0.1446, 0.9113], ["O", 0.4399, 0.6208, 0.8845], ["O", 0.8481, 0.2394, 0.9312], ["Ga", 0.5173, 0.5635, 0.4038], ["Sc", 0.179, 0.3581, 0.6871], ["O", 0.2559, 0.5663, 0.4452], ["O", 0.6347, 0.5701, 0.7764], ["Sc", 0.6418, 0.4597, 0.617], ["O", 0.1302, 0.8572, 0.8474], ["O", 0.0604, 0.0838, 0.6123], ["Sc", 0.8209, 0.6194, 0.4464], ["O", 0.8357, 0.51, 0.9503], ["Sc", 0.9294, 0.8449, 0.8849], ["O", 0.3917, 0.0044, 0.2555], ["Sc", 0.4859, 0.2852, 0.0434], ["O", 0.8472, 0.9664, 0.0], ["Sc", 0.5799, 0.0475, 0.2256], ["Sc", 0.5573, 0.8407, 0.4307], ["O", 0.371, 0.8577, 0.4389], ["O", 0.8087, 0.4547, 0.664], ["O", 0.3529, 0.8236, 0.0628], ["O", 0.9845, 0.6619, 0.8376], ["Sc", 0.3554, 0.0088, 0.0728], ["Sc", 0.1676, 0.0252, 0.7568], ["O", 0.6706, 0.525, 0.4483], ["O", 0.6515, 0.8812, 0.2457], ["O", 0.0187, 0.5749, 0.1465], ["O", 0.3119, 0.2081, 0.0704], ["Sc", 0.767, 0.8403, 0.6378], ["Sc", 0.6483, 0.1335, 0.5626], ["O", 0.1232, 0.3117, 0.5104], ["O", 0.2048, 0.0275, 0.4078], ["O", 0.1373, 0.7711, 0.5652], ["O", 0.4795, 0.114, 0.6232], ["O", 0.5795, 0.8309, 0.6179], ["O", 0.1635, 0.774, 0.283], ["O", 0.7524, 0.0969, 0.2672], ["Sc", 0.1787, 0.7993, 0.0199], ["Sc", 0.3809, 0.0547, 0.462], ["O", 0.258, 0.1937, 0.7239], ["O", 0.8513, 0.3613, 0.1892], ["Sc", 0.9883, 0.4582, 0.279], ["Sc", 0.791, 0.9475, 0.3591], ["Sc", 0.5171, 0.7076, 0.7245], ["O", 0.1791, 0.9608, 0.1264], ["O", 0.0069, 0.8083, 0.0605], ["O", 0.5425, 0.0146, 0.0451], ["O", 0.4869, 0.5837, 0.574], ["O", 0.4675, 0.2058, 0.8703], ["O", 0.9387, 0.9047, 0.279], ["Ga", 0.9024, 0.0678, 0.6364], ["Sc", 0.132, 0.6982, 0.7433], ["Sc", 0.7958, 0.2595, 0.329], ["Sc", 0.4595, 0.0137, 0.7839], ["O", 0.9096, 0.9355, 0.7312], ["O", 0.5651, 0.0242, 0.4238], ["O", 0.2818, 0.3752, 0.8588], ["Sc", 0.141, 0.2504, 0.1333], ["O", 0.8871, 0.4209, 0.4226], ["O", 0.0392, 0.1449, 0.2249], ["O", 0.53, 0.6939, 0.3142], ["O", 0.8463, 0.683, 0.62], ["O", 0.1799, 0.5384, 0.6923], ["Sc", 0.914, 0.3336, 0.5837], ["Ga", 0.6588, 0.7209, 0.2146], ["Ga", 0.1457, 0.6832, 0.4198], ["Sc", 0.0244, 0.538, 0.9768], ["O", 0.7397, 0.7941, 0.4487], ["O", 0.3696, 0.2254, 0.4104], ["O", 0.5994, 0.3068, 0.6926], ["O", 0.053, 0.3624, 0.0137], ["O", 0.3341, 0.7159, 0.687], ["O", 0.7617, 0.7871, 0.8331], ["Ga", 0.3217, 0.5148, 0.9381], ["Ga", 0.3213, 0.5624, 0.6048], ["O", 0.4467, 0.4559, 0.0368], ["O", 0.3443, 0.3957, 0.5996], ["Ga", 0.2801, 0.2038, 0.8982], ["Sc", 0.0782, 0.1506, 0.432], ["Sc", 0.985, 0.992, 0.1344], ["Sc", 0.8201, 0.6019, 0.7788], ["O", 0.1963, 0.6192, 0.9548], ["Sc", 0.5954, 0.5286, 0.9535], ["O", 0.7785, 0.0027, 0.5406], ["O", 0.5494, 0.2306, 0.2044]]}, "run_times": ["r²SCAN and HSE06 on the channel's crystal in our DFT code (4 atoms): 11 s on 16 vCPUs (Intel Xeon).", "melt and quench of the insulator on the channel with PET-MAD, 10 runs (292 atoms): 1,356 to 5,800 s each on 16 vCPUs (AMD EPYC).", "r²SCAN relaxation of the stack in our DFT code, 10 runs (382 atoms): 330 to 889 s each on 16 vCPUs (AMD EPYC, Intel Xeon).", "melt, quench and vibrations of the glass with PET-MAD, on its energy's gradient, 6 runs (110 atoms): 4,168 to 4,472 s each on 4 vCPUs (AMD EPYC).", "r²SCAN relaxation of the glass in our DFT code, 6 runs (110 atoms): 102 to 1,292 s each on 16 vCPUs (AMD EPYC, Intel Xeon).", "levels of the glass in our DFT code, once with HSE06 and twice with dielectric-dependent PBE0, 6 runs (110 atoms): 238 to 646 s each on 16 vCPUs (AMD EPYC, Intel Xeon)."]}